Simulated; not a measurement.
{"film": "amorphous In–Ga–Zn oxide (In:Ga:Zn = 10:1:1)", "defect": "one N in place of an O", "series": "N atoms in place of O in amorphous In–Ga–Zn oxide (In:Ga:Zn = 10:1:1), from site to site", "method": "Plane-wave PAW DFT in our DFT code, at the one k-point (¼, ¼, ¼) and at the film's own fixed lattice. r²SCAN found the structures, with the middle of a smooth cutoff at 330 eV in the searches and then at 540 eV. HSE06, DD-PBE0 and HISS are single points at those structures, at 510 eV. DD-PBE0 has 1/ε∞ = 0.25 of exact exchange, by the film's calculated ε∞, and HISS is a double range-separated hybrid. An even number of electrons was relaxed without spin, and then tested for a lower magnetic state in r²SCAN, but not in the hybrids. \"HSE06, relaxed\" is no single point, but has each structure converged again in HSE06. At each charge DFT relaxed starting structures about the site. Where a first round of those gave a form of the wanted sort, with an even number of electrons, a learned potential proposed more. The lowest form of that sort was taken, which needn't be the lowest in the cell. Where hops were searched, it then settled, step by step, into any lower minimum that it reaches with its charge kept, either over less than 0.2 eV or, if that minimum is no hop away, by a way no higher than its lowest hop. The film wasn't annealed about it. At −1 it's the ion N³⁻ at the chosen O's site, or within 2.5 Å of it. At 0 that N has one hole, and at +1 it's bonded to a neighbouring O, wherever the two then lie. A lone N with two holes, or one that is bonded to several O, wasn't searched. A single hole counts as trapped if two atoms have at least 0.45 of its spin in r²SCAN, by Hirshfeld's moments. r²SCAN tends to spread a hole, and to distort the film too little about it. It may find none where a hybrid would, and the hybrids' single points may bind one too weakly. That, or a missed form, would make the correlation energy U too low. A formation energy has the Fermi level at the same method's conduction edge, counts N from ½N₂ and O from ½O₂ at rest, and has Kumagai and Oba's correction for a charge's images. A level (q/q′) is the Fermi level at which those charges' lowest forms tie. Unless they say otherwise, levels are counted from the same method's conduction edge in the perfect cell, with its atoms at rest, so a positive one is in the band. The valence edge is that cell's highest filled level, and a level under it means that the holes would rather be in the band. Two charges' forms may lie at different places, and what is calculated from both then includes the energy of that move. The edges are from a 2×2×2 mesh through Γ. Electrons that spread over more than a quarter of the atoms are the band's, and give no value. Atoms' charges and spins, lengths and harmonic wavenumbers are r²SCAN's, the last with all but the defect's own atoms held. A free energy adds the ideal gases, those atoms' modes and an O₂'s spin states, less the chosen O's three modes for each O of the film that those atoms include or replace, and no other change in the film's vibrations or edges. To see whether the glass itself had relaxed, each of r²SCAN's forms was undone and relaxed, which can miss a gain. A form one hop away wasn't, and may include one. It's the end of a hop that was recorded, and others may end lower. In, Ga and Zn count as bonded to O, F or N within 2.65, 2.35 and 2.5 Å, and to Cl within 0.35 more. Two anions are bonded within 2.1 Å, or 2.3 with Cl. A metal's count of O leaves out an added O₂. Its bond to O is broken or made if it passes that length by 0.15 Å on both sides. Coordinates are in Å from the middle of the defect's anions, or from the O that has most of a lone hole, as are a form's distances to the chosen site and to other forms. The film's change leaves out any atom that is added or taken out, with its bonds.", "film's_making": "The film is modelled by 7 cubic, periodic and stoichiometric cells of 177 atoms, with no surface and no hydrogen of their own. A learned potential cooled each from a melt, at 30 K/ps from 1,900 to 700 K, at no pressure. Most compositions were cooled more slowly, but those like this one then tend to crystallise. 1 more of this film's cells was dropped for beginning to crystallise. r²SCAN relaxed the cells to zero pressure, though a cube keeps a shear stress of about 1 GPa, and aged them: it put a vacancy (neutral, and +2) or a proton at each O, or a hydride beside each metal atom, relaxed, undid that and relaxed again, and kept any form that was over 0.04 eV lower with no O–O or metal–metal bond. A wider search can still find lower ones. A sputtered or ALD film isn't made so, and its structure may differ.", "known_errors": "At 30 sites of ten such defects in three compositions, r²SCAN's search was repeated with up to twice the starts and other random shakes. Of their 55 forms, 51 kept their energy within 0.05 eV. The other four differed by 0.3 to 0.5 eV (20 to 35% of r²SCAN's mean gap), two each way, so a search can miss a lower form. In cells four times as large, relaxed again in r²SCAN at the lower cutoff and with no new search, 55 formation energies moved by 0.13 eV, and 39 levels by 0.12 (root mean squares; both about 9% of that gap). Those of charged added O, of two holes and of two trapped electrons moved by up to 0.5. At the same structures, 16 r²SCAN levels differed in VASP by 0.04 eV, and 47 formation energies by 0.08 (root mean squares; 3 and 6% of that gap). From each method's conduction edge, 27 two-electron levels of added O, and of N, F or Cl in an O's place, lay on average 0.60 eV higher in r²SCAN than in the RPA with G₀W₀'s edge, and 0.42 higher in HSE06 (20 and 14% of G₀W₀'s gap). DD-PBE0's and HISS's differed from the RPA's by 2 and 4% of it (root mean squares).", "lab_check": "No energy or level of this defect in an amorphous film was compared with a measurement, so those and their trends with composition are unchecked. In crystals, the enthalpies of making Zn₃N₂, GaN and InN from their metals' oxides and N₂, with O₂ given off, were compared with measured ones, at 298 K and with r²SCAN's harmonic modes. HSE06's were 8% too low (0.39 eV for each N; a root mean square), which misses our bar of 0.2 eV, DD-PBE0's 8%, r²SCAN's 6% and HISS's 3%. HSE06's changes between metals were off by 22% of the measured changes, within our bar of 50%. In crystalline ZnO, the (0/−1) level's depth under the conduction edge was compared with a measured optical threshold. HSE06's was 45% too shallow (0.95 eV), which misses our bar of 0.3 eV, r²SCAN's 72%, DD-PBE0's 30% and HISS's 27%, though a threshold can overstate a level's depth. There HSE06 puts most of the neutral form's hole on N, as is observed. The level's change between oxides is unchecked. HSE06's gap of amorphous InGaZnO₄ is 21% under measured ones, and DD-PBE0's and HISS's are 8 to 9% over.", "cell": {"atoms": "In60 Ga6 Zn6 O105", "side_Å": 13.35, "film's_density_g/cm³": 6.57}, "site": "cell 5, site 167 (In3Zn), an O that was chosen at random, apart from its cell's others", "that_O_in_the_perfect_film": {"its_metals_(and_how_many_O_each_has)": "Zn at 2.03 Å (4 O), In at 2.13 Å (5 O), In at 2.16 Å (5 O), In at 2.37 Å (5 O)", "Bader_charge_e": -1.27, "electron's_potential_energy_over_the_mean_at_O_eV": -0.37, "atoms_within_3.5_Å_of_it_xyz": "O 0.00 0.00 0.00; Zn 1.71 -0.11 1.08; In -0.01 -1.13 -1.81; In -1.24 1.76 -0.07; In -1.20 -1.53 1.35; O -0.59 -2.63 -0.32; O -2.78 0.72 -1.11; O 1.15 0.71 2.81; O 2.49 -1.90 0.61; O -1.43 2.11 1.94; O 0.51 3.13 -0.59; O -2.92 -0.56 1.34; O 0.37 -2.13 2.58; O 3.15 1.14 0.82; O 1.93 -1.55 -2.43"}, "cell's_gap_eV": {"r²SCAN": 0.99, "HSE06": 2.01, "DD-PBE0": 2.7, "HISS": 2.91, "HSE06, relaxed": 2.12}, "calculated_static_permittivity_in_the_correction": 14.6, "charges": [{"charge": "+1", "starting_structures": "33", "it_is": "N bonded to an O", "bonds": ["O–N at 1.515 Å"], "its_anions": [{"atom": "O", "its_metals_(and_how_many_O_each_has)": "Zn at 2.00 Å (4 O), In at 2.40 Å (6 O)", "Bader_charge_e": -0.86}, {"atom": "N", "its_metals_(and_how_many_O_each_has)": "In at 2.12 Å (3 O), Zn at 2.12 Å (3 O), In at 2.17 Å (4 O)", "Bader_charge_e": -0.84}], "from_the_chosen_site_Å": 1.93, "film's_change": {"furthest_move": "In by 1.15 Å", "move_over_0.5_Å": "5 In and 1 O", "bonds_broken": "5 In–O", "bonds_made": "5 In–O"}, "atoms_within_3.5_Å_xyz": "O 0.23 0.69 -0.22; N -0.23 -0.69 0.22; Zn 1.82 1.18 0.89; In -0.30 -1.82 -1.57; In -2.29 -0.29 0.77; Zn 1.08 -1.64 1.58; In -1.27 2.17 -1.36; O 2.64 -0.50 1.50; O 0.75 -0.52 -3.01; O -2.73 1.68 0.08; O 0.95 1.96 2.50; O -2.13 0.55 2.72", "its_own_atoms'_wavenumbers_cm⁻¹": [741, 568, 542, 411, 251, 220], "highest_filled_Kohn–Sham_level,_where_it's_over_the_valence_edge_and_lies_at_the_defect,_from_the_conduction_edge_eV": {"r²SCAN": -0.76, "HSE06": -1.68, "DD-PBE0": -2.37, "HISS": -2.53, "HSE06, relaxed": -1.7}, "formation_energy_eV": {"r²SCAN": 4.74, "HSE06": 4.78, "DD-PBE0": 5.1, "HISS": 5.5, "HSE06, relaxed": 4.83}, "of_which_the_images'_correction_in_r²SCAN_eV": 0.05, "to_add_for_a_free_energy_eV": {"against": "1 bar of N₂ and 0.2 bar of O₂"}}, {"charge": "0", "starting_structures": "8, of which 1 shared their charge with a band, or had no bond to hold it", "its_anions": [{"atom": "N", "its_metals_(and_how_many_O_each_has)": "Zn at 1.99 Å (3 O), In at 2.14 Å (4 O), In at 2.16 Å (4 O)", "Bader_charge_e": -1.09, "spin": 0.8}], "atoms_with_at_least_0.1_of_the_hole's_spin": [{"atom": "N", "its_metals_(and_how_many_O_each_has)": "Zn at 1.99 Å (3 O), In at 2.14 Å (4 O), In at 2.16 Å (4 O)", "Bader_charge_e": -1.09, "spin": 0.8, "is_the_defect's_own_atom": true}], "from_the_chosen_site_Å": 0.38, "film's_change": {"furthest_move": "In by 0.57 Å", "move_over_0.5_Å": "1 In", "bonds_broken": "1 In–O", "bonds_made": "1 In–O"}, "atoms_within_3.5_Å_xyz": "N 0.00 0.00 0.00; Zn 1.47 -0.26 1.31; In -0.18 -1.33 -1.66; In -1.44 1.60 0.11; O -0.81 -2.71 0.07; In -1.52 -1.88 1.89; O 0.35 3.04 -0.38; O 2.32 -2.07 0.87; O -3.04 0.62 -0.92; O -1.60 1.81 2.15; O 2.93 0.97 1.09; O 1.03 0.52 3.16; O 1.78 -1.77 -2.24; Zn 2.13 2.64 0.46", "formation_energy_eV": {"r²SCAN": 4.5, "HSE06": 4.56, "DD-PBE0": 4.56, "HISS": 4.64, "HSE06, relaxed": 4.55}}, {"charge": "−1", "starting_structures": "25", "it_is": "a nitride ion", "its_anions": [{"atom": "N", "its_metals_(and_how_many_O_each_has)": "Zn at 1.96 Å (3 O), In at 2.10 Å (3 O), In at 2.12 Å (4 O), In at 2.23 Å (4 O)", "Bader_charge_e": -1.49}], "from_the_chosen_site_Å": 0.08, "film's_change": {"furthest_move": "In by 0.49 Å", "bonds_broken": "1 In–O", "bonds_made": "1 In–O"}, "atoms_within_3.5_Å_xyz": "N 0.00 0.00 0.00; Zn 1.68 -0.09 1.01; In 0.07 -1.05 -1.82; In -1.23 1.73 -0.12; In -1.15 -1.48 1.21; O -0.54 -2.73 -0.38; O -2.84 0.76 -1.20; O -1.44 2.12 1.92; O 2.52 -1.94 0.53; O 1.26 0.69 2.90; O -2.95 -0.60 1.29; O 0.57 3.16 -0.67; O 0.37 -2.16 2.53; O 3.17 1.11 0.79", "its_own_atoms'_wavenumbers_cm⁻¹": [610, 576, 439], "highest_filled_Kohn–Sham_level,_where_it's_over_the_valence_edge_and_lies_at_the_defect,_from_the_conduction_edge_eV": {"r²SCAN": -0.66, "HSE06": -1.52, "DD-PBE0": -2.2, "HISS": -2.3, "HSE06, relaxed": -1.58}, "formation_energy_eV": {"r²SCAN": 4.11, "HSE06": 3.9, "DD-PBE0": 3.61, "HISS": 3.71, "HSE06, relaxed": 3.85}, "of_which_the_images'_correction_in_r²SCAN_eV": 0.1, "to_add_for_a_free_energy_eV": {"against": "1 bar of N₂ and 0.2 bar of O₂", "100 °C": -0.04}}], "between_the_charges'_forms_in_r²SCAN_Å": {"+1 and 0": 1.6, "+1 and −1": 1.9, "0 and −1": 0.4}, "levels_from_the_conduction_edge_eV": {"(+1/−1)": {"r²SCAN": -0.31, "HSE06": -0.44, "DD-PBE0": -0.74, "HISS": -0.9, "HSE06, relaxed": -0.49}, "(+1/0)": {"r²SCAN": -0.24, "HSE06": -0.22, "DD-PBE0": -0.54, "HISS": -0.86, "HSE06, relaxed": -0.27}, "(0/−1)": {"r²SCAN": -0.39, "HSE06": -0.66, "DD-PBE0": -0.95, "HISS": -0.93, "HSE06, relaxed": -0.71}}, "those_levels_over_the_valence_edge_eV": {"(+1/−1)": {"r²SCAN": 0.68, "HSE06": 1.57, "DD-PBE0": 1.95, "HISS": 2.02, "HSE06, relaxed": 1.63}, "(+1/0)": {"r²SCAN": 0.76, "HSE06": 1.79, "DD-PBE0": 2.16, "HISS": 2.05, "HSE06, relaxed": 1.84}, "(0/−1)": {"r²SCAN": 0.6, "HSE06": 1.35, "DD-PBE0": 1.74, "HISS": 1.98, "HSE06, relaxed": 1.41}}, "correlation_energy_U,_the_second_electron's_level_less_the_first's_eV": {"r²SCAN": -0.16, "HSE06": -0.44, "DD-PBE0": -0.42, "HISS": -0.07, "HSE06, relaxed": -0.43}, "stablest_of_these_charges_at_the_conduction_edge,_before_any_hop": {"r²SCAN": "−1", "HSE06": "−1", "DD-PBE0": "−1", "HISS": "−1", "HSE06, relaxed": "−1"}, "those_methods_agree_on_it": true, "formation_energy_of_this_site's_bare_vacancy,_before_any_settling_elsewhere,_by_charge_eV": {"+2": {"r²SCAN": 2.46, "HSE06": 2.41, "DD-PBE0": 3.03, "HISS": 3.33, "HSE06, relaxed": 2.47}, "0": {"r²SCAN": 3.16, "HSE06": 2.93, "DD-PBE0": 2.94, "HISS": 3.34, "HSE06, relaxed": 2.93}}, "energy_of_filling_it_from_½N₂,_with_electrons_at_the_conduction_edge_eV": {"from charge 0 to −1": {"r²SCAN": 0.95, "HSE06": 0.97, "DD-PBE0": 0.67, "HISS": 0.37, "HSE06, relaxed": 0.92}, "from charge +2 to −1": {"r²SCAN": 1.66, "HSE06": 1.5, "DD-PBE0": 0.58, "HISS": 0.38, "HSE06, relaxed": 1.38}}, "notes": ["At charge +1, the film doesn't go back once the defect is undone, but in r²SCAN stays 0.15 eV over where it began."], "note_on_the_runs": "A run of rough relaxations has up to four, with the time of all and the steps of the longest.", "run_times": ["rough r²SCAN relaxations of a search, in our DFT code, 33 runs (177 atoms): 98 to 1,286 s each on 4 vCPUs (AMD EPYC, Intel Xeon).", "relaxations with a learned potential, and not DFT, 2 runs (177 atoms): 6 to 9 s each on one shared H100.", "r²SCAN relaxation and single point, in our DFT code, 6 runs (177 atoms): 185 to 472 s each on 8 vCPUs (AMD EPYC, Intel Xeon).", "single points in HSE06, DD-PBE0, HISS, with the search for lower states, in our DFT code, 3 runs (177 atoms): 43 to 98 s each on one H100.", "HSE06 relaxation and single point, in our DFT code, 3 runs (177 atoms): 23 to 47 s each on one H100.", "r²SCAN force constants by finite differences, in our DFT code, 3 runs (177 atoms): 304 to 480 s each on 8 vCPUs (AMD EPYC, AMD EPYC 9755, Intel Xeon).", "the molecule N₂ in each method, with its modes, in our DFT code (2 atoms): 176 s on 8 vCPUs (AMD EPYC 9755).", "the molecule O₂ in each method, in our DFT code (2 atoms): 82 s on one H200.", "rough r²SCAN relaxations of a search, in our DFT code (177 atoms): 34 s on 8 vCPUs (AMD EPYC).", "r²SCAN relaxation and single point, in our DFT code (177 atoms): 12 s on one H200.", "single points in HSE06, DD-PBE0, HISS, with the search for lower states, in our DFT code (177 atoms): 42 s on one H200.", "HSE06 relaxation and single point, in our DFT code (177 atoms): 22 s on one H200.", "single points in r²SCAN, HSE06, DD-PBE0, HISS, with the search for lower states, in our DFT code (177 atoms): 136 s on one H200.", "single points in HSE06, with the search for lower states, in our DFT code (177 atoms): 42 s on one H200."]}